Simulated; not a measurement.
{"material": "amorphous SiO₂/largely crystalline HfO₂ with an oxide layer of 75% Sc and 25% C", "family": "dipole layers between amorphous silica and largely crystalline hafnia", "design": {"dopant": "Sc", "codopant": "C", "share": 25}, "added_cations_1e14_per_cm2": {"C": 1.81, "Sc": 5.44}, "method": "Learned potentials made this structure. NEP89 quenched the two films, and PET-MAD relaxed them, and then, with every mass set to 25 u, melted the middle of the stack at 5000 K, held it at 3200 K for 4.5 ps, cooled it to 1400 K in 9 ps and then to 100 K, and relaxed it. r²SCAN at 500 eV (PAW, Γ point, dipole correction) then relaxed it for up to 12 steps, towards 0.12 eV/Å. Atoms tagged 0 stayed where the potentials put them, and those tagged 2 moved as one body. The undoped stacks' and crystalline oxides' values were calculated beforehand in the DFT code, with the same PAW files. A threshold shift is the vacuum step of a blank, which is the same stack with a layer of HfO₂, less this stack's. In trials with C alone, no chain of bonds joined the silica to the hafnia in 12 of 16 cells. The shift of such a cell is that of two separate faces with the oxide between them, and not of a bonded gate stack. About half of the carbon was free CO₂.", "check_against_measurements": "This method missed its check: for six elements, differences between mean shifts were 0.32 V off, where 0.25 was allowed and predicting no change gives 0.44. That supports a large change's direction, and not its size. The other quantities are unchecked. No measured shift was compared for C. Measured with Sc alone, in other stacks: −0.05 V for a whole film of its oxide, with fixed charge taken out (Adachi et al., ECS Transactions 11(4), 157, 2007).", "limits": "There is no silicon channel, gate metal or fixed charge, and the layer was put at the interface by hand. The potentials have no explicit long-range electrostatics. PET-MAD's energies favour large dipoles more than r²SCAN's do, so it probably exaggerates differences between layers. The slab's free faces can set its gap. The melt's height is fixed by an assumed volume for each oxide, which the added thickness mostly repeats.", "note": "This is one small glass. Its step scatters from glass to glass by 0.6 to 1.2 V, depending on the layer, so only the mean of many is a prediction. A state's shares are as the DFT code divides it among the atoms, and another division would give other shares.", "zero_of_the_shifts": "The blank only adds HfO₂ to HfO₂, which should shift nothing, yet its vacuum step lies 0.26 ± 0.05 V from that of the stack with no layer, for an unknown cause. So the zero of these shifts is unsure by about that much, and those from the blank were mostly more negative than the measured ones. This layer's mean shift is negative from the blank and positive from the stack with no layer, so the calculation doesn't show which way it moves a threshold.", "threshold_shift_of_all_cells_V": {"mean": -0.112, "standard_error": 0.085, "cells": 128, "mean_from_the_stack_with_no_layer": 0.152}, "r2SCAN": {"vacuum_step_hafnia_less_silica_eV": -0.872, "slab_gap_eV": 4.445, "highest_filled_state_shares": {"O": 0.96, "Si": 0.01, "Hf": 0.02, "C": 0.0, "Sc": 0.02}, "lowest_empty_state_shares": {"O": 0.36, "Si": 0.02, "Hf": 0.15, "C": 0.01, "Sc": 0.46}, "threshold_shift_V": -0.126, "largest_force_left_eV_per_angstrom": 0.539, "dopants": {"C": {"effective_coordination_number": 2.0, "oxygen_bond_angstrom": 1.16, "share_of_its_oxygens_on_Si": 0.0, "share_of_its_oxygens_on_Hf": 0.0}, "Sc": {"effective_coordination_number": 4.52, "oxygen_bond_angstrom": 2.065, "share_of_its_oxygens_on_Si": 0.22, "share_of_its_oxygens_on_Hf": 0.78}}, "Si_O_Si_bridges": 44, "oxygens_on_one_Si": 8, "O_O_bonds": 0}, "structure_from_the_learned_potentials": {"cell_angstrom": [10.5, 10.5, 29.0], "elements": "O O Si Si Si Si O Si O O O Si O O O O O O O O Si Si Si Si O O O O O O O Si O O O O O O Si O Si O O O Si Si Si Si O O Si Si Si O O O Si O O O O O O Si Si Si O O O O O O Hf O O O Hf O Hf O O Hf Hf O Hf O O O O Hf O Hf Hf O O O O O O O O O O O O O O O O Hf O O Hf Hf O Hf O O O O Hf Hf Hf O Hf Hf Hf Hf O O O O O O Hf O O O O Hf Hf O O Hf C O O Sc O O O Sc Sc O Sc O O O O O O O Sc Sc C", "tags": "010000111110011101010010010000100010011011011011111011111011000100110000112111222221222122211122112221212111111212222112121212211211222112112121111111111111111111111", "positions_angstrom": [[1.488, 1.186, 6.866], [3.381, 1.422, 9.731], [5.208, 3.607, 6.21], [2.001, 6.512, 8.431], [0.108, 1.765, 7.56], [2.524, 10.424, 6.64], [6.824, 2.899, 14.386], [6.428, 10.464, 12.361], [2.922, 3.161, 11.507], [3.054, 0.43, 12.094], [5.822, 1.498, 12.39], [10.142, 4.735, 7.86], [2.964, 9.984, 8.158], [8.728, 7.645, 13.051], [4.4, 9.58, 10.227], [7.473, 10.28, 13.559], [0.076, 7.246, 5.066], [1.265, 5.243, 15.119], [6.92, 10.474, 6.078], [5.154, 9.475, 12.666], [5.449, 0.636, 6.412], [6.545, 5.991, 6.351], [3.882, 4.462, 11.463], [3.738, 6.014, 6.075], [5.057, 3.62, 7.826], [6.815, 4.116, 9.959], [7.717, 6.801, 5.595], [5.443, 2.107, 5.733], [2.614, 6.814, 5.242], [1.752, 9.341, 5.708], [2.28, 7.099, 9.875], [5.653, 4.68, 8.889], [9.348, 0.839, 7.051], [1.266, 7.563, 7.434], [8.687, 5.564, 11.356], [9.539, 5.99, 7.039], [3.376, 6.123, 7.66], [2.807, 8.307, 12.064], [8.378, 4.256, 10.402], [9.103, 8.836, 6.181], [3.821, 9.532, 11.764], [0.272, 1.964, 9.115], [10.342, 3.314, 7.08], [9.02, 2.835, 10.989], [5.49, 2.701, 13.453], [9.23, 7.217, 5.995], [2.55, 1.638, 11.129], [5.085, 7.062, 16.075], [4.461, 4.924, 10.011], [9.122, 4.492, 9.029], [10.068, 1.652, 10.522], [4.172, 0.146, 9.037], [2.073, 6.985, 11.473], [4.196, 2.528, 14.456], [8.866, 8.108, 10.441], [5.952, 5.721, 16.6], [9.322, 7.084, 11.659], [7.96, 9.428, 8.275], [0.925, 1.563, 11.411], [9.376, 0.211, 10.292], [6.523, 4.466, 5.784], [3.907, 4.44, 5.647], [3.986, 0.092, 5.892], [8.273, 9.556, 9.937], [1.427, 7.761, 5.818], [8.323, 10.082, 6.849], [5.055, 4.067, 12.564], [2.908, 5.668, 12.019], [5.176, 6.732, 5.884], [1.083, 5.178, 8.471], [6.45, 5.825, 8.002], [5.37, 0.556, 8.031], [7.634, 1.505, 19.765], [2.284, 5.5, 20.259], [7.503, 4.223, 22.112], [4.5, 8.116, 17.224], [3.651, 1.296, 16.141], [2.939, 3.282, 16.726], [7.504, 8.004, 23.491], [0.509, 6.757, 21.909], [4.004, 4.228, 22.121], [5.754, 5.339, 22.395], [4.002, 8.006, 23.496], [2.349, 8.027, 19.47], [5.754, 0.095, 22.403], [0.504, 4.227, 22.121], [9.254, 1.458, 23.883], [4.408, 3.2, 19.121], [2.253, 1.462, 23.891], [4.004, 2.758, 23.515], [5.754, 1.46, 23.881], [4.023, 6.965, 19.8], [0.634, 6.81, 19.623], [9.59, 2.404, 18.99], [2.254, 9.155, 23.927], [2.254, 3.907, 23.934], [0.626, 5.145, 18.229], [5.725, 0.57, 20.186], [9.25, 3.903, 23.933], [0.507, 9.481, 22.111], [3.996, 1.509, 21.928], [9.506, 5.433, 20.271], [2.252, 6.712, 23.874], [3.809, 0.353, 18.12], [7.502, 1.505, 21.926], [1.935, 2.507, 19.426], [5.437, 0.432, 16.052], [7.589, 5.768, 18.49], [7.19, 0.711, 18.032], [5.841, 4.543, 18.425], [1.464, 2.044, 14.478], [3.992, 6.757, 21.91], [9.378, 8.908, 17.553], [0.506, 8.005, 23.496], [5.756, 9.151, 23.923], [2.254, 0.101, 22.408], [7.504, 9.478, 22.104], [6.213, 7.884, 15.185], [3.935, 6.3, 15.221], [4.002, 9.482, 22.111], [7.957, 8.631, 14.666], [0.504, 2.758, 23.515], [3.831, 1.422, 19.834], [9.255, 6.708, 23.863], [0.468, 1.055, 19.703], [9.254, 5.338, 22.395], [2.253, 5.345, 22.4], [7.42, 7.26, 19.756], [5.574, 8.262, 19.778], [5.757, 3.904, 23.933], [7.308, 3.439, 19.491], [2.25, 0.199, 20.344], [5.752, 6.71, 23.861], [0.505, 1.51, 21.928], [7.504, 2.756, 23.511], [5.732, 5.679, 20.25], [9.421, 7.932, 19.508], [9.252, 9.148, 23.921], [0.433, 10.257, 18.151], [9.064, 4.315, 18.664], [9.255, 0.095, 22.404], [6.618, 3.207, 16.979], [7.502, 6.751, 21.907], [2.523, 4.175, 18.539], [0.775, 1.139, 14.225], [0.064, 0.267, 13.976], [7.021, 10.042, 10.879], [7.153, 1.261, 16.091], [5.89, 6.731, 12.074], [9.078, 4.602, 16.574], [0.469, 6.943, 11.757], [0.046, 6.046, 16.32], [3.012, 4.572, 15.046], [0.683, 7.698, 17.55], [7.282, 4.486, 15.677], [9.179, 0.262, 20.328], [2.421, 10.336, 15.982], [3.979, 5.599, 18.286], [7.002, 5.592, 13.752], [8.501, 10.086, 16.037], [9.184, 7.582, 15.96], [7.448, 8.562, 18.143], [2.222, 9.245, 17.649], [5.733, 9.671, 18.149], [6.428, 6.152, 12.906]]}, "structure_after_r2SCAN": {"cell_angstrom": [10.5, 10.5, 29.0], "elements": "O O Si Si Si Si O Si O O O Si O O O O O O O O Si Si Si Si O O O O O O O Si O O O O O O Si O Si O O O Si Si Si Si O O Si Si Si O O O Si O O O O O O Si Si Si O O O O O O Hf O O O Hf O Hf O O Hf Hf O Hf O O O O Hf O Hf Hf O O O O O O O O O O O O O O O O Hf O O Hf Hf O Hf O O O O Hf Hf Hf O Hf Hf Hf Hf O O O O O O Hf O O O O Hf Hf O O Hf C O O Sc O O O Sc Sc O Sc O O O O O O O Sc Sc C", "tags": "010000111110011101010010010000100010011011011011111011111011000100110000112111222221222122211122112221212111111212222112121212211211222112112121111111111111111111111", "positions_angstrom": [[1.488, 1.186, 6.866], [3.376, 1.417, 9.726], [5.208, 3.607, 6.21], [2.001, 6.512, 8.431], [0.108, 1.765, 7.56], [2.524, 10.424, 6.64], [6.959, 2.889, 14.048], [6.509, 10.41, 12.287], [2.886, 3.175, 11.455], [3.084, 0.441, 12.098], [5.934, 1.448, 12.118], [10.142, 4.735, 7.86], [2.964, 9.984, 8.158], [8.77, 7.637, 12.839], [4.419, 9.591, 10.229], [7.581, 10.321, 13.482], [0.076, 7.246, 5.066], [1.571, 5.126, 14.71], [6.92, 10.474, 6.078], [5.202, 9.494, 12.67], [5.449, 0.636, 6.412], [6.545, 5.991, 6.351], [3.876, 4.451, 11.381], [3.738, 6.014, 6.075], [5.057, 3.62, 7.826], [6.804, 4.115, 9.966], [7.717, 6.801, 5.595], [5.443, 2.107, 5.733], [2.614, 6.814, 5.242], [1.752, 9.341, 5.708], [2.325, 7.116, 9.855], [5.653, 4.68, 8.889], [9.348, 0.839, 7.051], [1.266, 7.563, 7.434], [8.778, 5.519, 11.267], [9.539, 5.99, 7.039], [3.376, 6.123, 7.66], [2.853, 8.314, 12.058], [8.384, 4.21, 10.364], [9.103, 8.836, 6.181], [3.864, 9.545, 11.775], [0.27, 1.944, 9.114], [10.342, 3.314, 7.08], [9.01, 2.793, 10.961], [5.607, 2.644, 13.19], [9.23, 7.217, 5.995], [2.547, 1.629, 11.126], [5.341, 6.92, 15.825], [4.429, 4.938, 9.94], [9.08, 4.425, 8.968], [10.071, 1.614, 10.517], [4.172, 0.146, 9.037], [2.146, 6.989, 11.455], [4.296, 2.411, 14.134], [9.025, 8.033, 10.263], [6.222, 5.556, 16.25], [9.421, 7.032, 11.513], [7.96, 9.428, 8.275], [0.926, 1.524, 11.404], [9.392, 0.169, 10.291], [6.523, 4.466, 5.784], [3.907, 4.44, 5.647], [3.986, 0.092, 5.892], [8.341, 9.481, 9.899], [1.427, 7.761, 5.818], [8.323, 10.082, 6.849], [5.096, 4.042, 12.401], [2.976, 5.675, 11.982], [5.176, 6.732, 5.884], [1.083, 5.178, 8.471], [6.45, 5.825, 8.002], [5.37, 0.556, 8.031], [7.973, 1.344, 19.362], [2.615, 5.299, 19.863], [7.841, 4.014, 21.702], [4.76, 7.895, 17.056], [3.896, 1.13, 15.81], [3.149, 3.129, 16.34], [7.842, 7.795, 23.081], [0.846, 6.548, 21.499], [4.341, 4.02, 21.711], [6.092, 5.131, 21.985], [4.34, 7.798, 23.086], [2.673, 7.828, 19.138], [6.092, -0.113, 21.993], [0.841, 4.019, 21.711], [9.591, 1.249, 23.474], [4.745, 2.976, 18.653], [2.59, 1.254, 23.481], [4.341, 2.55, 23.105], [6.092, 1.251, 23.471], [4.363, 6.784, 19.381], [0.977, 6.605, 19.247], [9.905, 2.219, 18.562], [2.592, 8.946, 23.518], [2.591, 3.699, 23.524], [0.956, 4.976, 17.821], [6.048, 0.342, 19.8], [9.588, 3.694, 23.523], [0.844, 9.273, 21.701], [4.334, 1.301, 21.518], [9.823, 5.224, 19.849], [2.59, 6.504, 23.464], [4.137, 0.154, 17.744], [7.84, 1.296, 21.516], [2.278, 2.335, 19.08], [5.7, 0.453, 15.595], [7.923, 5.607, 18.073], [7.4, 0.588, 17.658], [6.167, 4.354, 18.061], [1.028, 1.467, 14.404], [4.329, 6.549, 21.5], [9.751, 8.78, 17.257], [0.843, 7.796, 23.086], [6.093, 8.942, 23.513], [2.591, -0.108, 21.999], [7.841, 9.269, 21.695], [6.456, 7.844, 15.034], [4.2, 6.237, 14.917], [4.34, 9.273, 21.701], [8.19, 8.597, 14.501], [0.841, 2.549, 23.106], [4.149, 1.241, 19.441], [9.592, 6.499, 23.453], [0.799, 0.896, 19.319], [9.591, 5.13, 21.985], [2.591, 5.136, 21.99], [7.792, 7.055, 19.381], [5.943, 8.052, 19.481], [6.094, 3.696, 23.524], [7.639, 3.271, 19.135], [2.578, 0.007, 19.935], [6.09, 6.502, 23.452], [0.843, 1.301, 21.518], [7.841, 2.547, 23.102], [6.06, 5.47, 19.841], [9.782, 7.748, 19.157], [9.59, 8.94, 23.511], [0.812, 10.103, 17.776], [9.374, 4.133, 18.21], [9.593, -0.114, 21.994], [7.133, 3.111, 16.632], [7.84, 6.543, 21.497], [2.825, 3.992, 18.152], [0.723, 0.409, 14.034], [0.382, -0.634, 13.641], [7.081, 9.835, 10.861], [7.456, 1.168, 15.712], [5.932, 6.793, 11.832], [9.434, 4.516, 16.143], [0.546, 6.888, 11.71], [0.378, 5.941, 15.934], [3.312, 4.47, 14.697], [1.033, 7.542, 17.192], [7.614, 4.424, 15.295], [9.513, 0.071, 19.904], [2.763, 10.097, 15.61], [4.287, 5.39, 17.897], [7.039, 5.598, 13.476], [8.871, 10.031, 15.793], [9.467, 7.49, 15.66], [7.803, 8.446, 17.843], [2.585, 9.039, 17.297], [6.073, 9.495, 17.95], [6.47, 6.201, 12.659]]}, "run_times": ["melt and quench of 2 cells with the learned potential PET-MAD, 64 runs (165 atoms): 2,082 to 5,912 s each on 4 vCPUs (AMD EPYC, Intel Xeon).", "r²SCAN relaxation, 128 runs (165 atoms): 123 to 1,053 s each on 16 vCPUs (AMD EPYC, Intel Xeon).", "HSE06 single point, 4 runs (165 atoms): 531 to 640 s each on 16 vCPUs (AMD EPYC, Intel Xeon)."]}